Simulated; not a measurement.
{"formula": "PtAu6Zn10", "space_group": "P-31m", "property": "relaxed structure and formation energy", "method": {"name": "r²SCAN", "program": "dft", "known_error": "On alloys and other crystals with few anions or none in our tests, it missed measured formation enthalpies by 0.05 eV per atom and volumes by 1.5% on average. Its competing phases and elements may have used any of our builds. Put on one zero, their energies agreed within 0.13 meV per atom in nine of ten, but about one magnetic run in fifty ended in another state."}, "notes": ["A learned potential took the relaxation's first steps, and DFT finished it. No distortion of lower symmetry was looked for, except any that an order of spins or orbitals brings, so the crystal may be unstable against one.", "The values with spin–orbit coupling rest on a further run, with no atom moved. All the others leave it out.", "The hull is built from a list of measured and predicted phases of these elements, in the same method. Most of those were relaxed by a learned potential and then loosely by DFT, which in a few left the potential's cell as it was.", "In our tests the cohesive energies of 22 transition metals missed by 0.4 eV per atom on average, and a compound carries its elements' errors in proportion.", "The states at the Fermi level are averaged over about 0.1 eV.", "A label such as Zn1 counts that element's sites, in the structure's order.", "The formation energy is relative to fcc Pt, fcc Au and hcp Zn.", "Our list of phases has no other structure of this formula, so none was compared."], "structure": {"cell": {"a": 7.633, "c": 5.306}, "sites": [["Pt", "1a", 0, 0, 0], ["Au", "6k", 0.3834, 0, 0.2297], ["Zn", "2c", "1/3", "2/3", 0], ["Zn", "2d", "1/3", "2/3", 0.5], ["Zn", "6k", 0.2669, 0, 0.7058]], "relaxed_in": "r²SCAN", "before_relaxation": {"source": "a calculated one from the Alexandria database", "space_group": "P-31m", "cell": {"a": 7.739, "c": 5.369}, "sites": [["Pt", "1a", 0, 0, 0], ["Au", "6k", 0.3849, 0, 0.2293], ["Zn", "2c", "1/3", "2/3", 0], ["Zn", "2d", "1/3", "2/3", 0.5], ["Zn", "6k", 0.2643, 0, 0.7045]]}}, "values": {"formation_energy_eV_per_atom": -0.235, "energy_above_hull_meV_per_atom": 39, "cohesive_energy_eV_per_atom": 2.64, "band_gap_eV": 0.0, "states_at_fermi_level_per_eV_per_atom": 0.24, "unenhanced_sommerfeld_coefficient_mJ_per_K2_per_mol_of_atoms": 0.56, "density_g_per_cm3": 12.59, "volume_Å3_per_atom": 15.75, "magnetic_order": "none", "formation_energy_with_spin_orbit_eV_per_atom": -0.24, "band_gap_with_spin_orbit_eV": 0.0, "states_at_fermi_level_with_spin_orbit_per_eV_per_atom": 0.24, "dimensions_of_bonding": 3, "is_polar": false, "nearest_neighbours_Å": {"Pt–Zn": 2.57, "Au–Zn": 2.62, "Zn–Zn": 2.65}, "neighbours": {"Pt": "6 Zn at 2.57 Å [octahedron, angles 87 to 93°]", "Au": "9 Zn at 2.62 to 2.92 Å and 1 Au at 3.02 Å", "Zn1": "2 Zn at 2.65 Å and 6 Au at 2.67 Å", "Zn2": "8 Zn (2 at 2.65 and 6 at 3.04 Å) and 6 Au at 2.78 Å", "Zn3": "1 Pt at 2.57 Å, 5 Au at 2.62 to 2.92 Å and 4 Zn (2 at 2.99 and 2 at 3.04 Å)"}, "shortest_distances_of_other_pairs_Å": {"Pt–Au": 3.17}, "lowest_mixture_of_other_formulas": [{"formula": "AuZn", "space_group": "P2_13", "share_of_atoms": 0.647, "formation_energy_eV_per_atom": -0.232, "structure_is_by_analogy": true}, {"formula": "PtZn3", "space_group": "I4/mmm", "share_of_atoms": 0.235, "formation_energy_eV_per_atom": -0.441, "structure_is_from": "the Materials Project"}, {"formula": "AuZn3", "space_group": "Pm-3n", "share_of_atoms": 0.118, "formation_energy_eV_per_atom": -0.18, "structure_is_from": "the Materials Project"}], "energy_above_that_mixture_meV_per_atom": 39}, "notes_on_the_results": {"notes": ["The AuZn in the mixture lies 10 meV per atom below a measured form, which is in space group Pm-3m (COD 1510322).", "No lower state came from starting with parallel spins."]}, "run_times": {"relaxation_and_ground_state": ["The learned potential PET-MAD, first guess at the structure, which DFT may not use (17 atoms): 16 s on 4 vCPUs (AMD EPYC).", "r²SCAN single point, 2 runs (17 atoms): 28 s (175 k-points, light settings) and 36 s (45 k-points, spin-polarised) on 4 vCPUs (Intel Xeon).", "r²SCAN single point, 3 runs (17 atoms): from 7 s (490 k-points) to 14 s (175 k-points, spin-polarised, light settings) on 16 vCPUs, summing to 31 s.", "r²SCAN relaxation, 2 runs (17 atoms, 5 steps): 9 s (175 k-points) and 43 s (490 k-points) on 16 vCPUs.", "r²SCAN single point with band energies (17 atoms, 200 k-points, bands at 120 k-points): 9 s on 16 vCPUs (AMD EPYC).", "r²SCAN single point with density of states (17 atoms, 96 k-points, 768-point k-mesh for the density of states): 14 s on 16 vCPUs (Intel Xeon).", "r²SCAN+SOC single point with density of states (17 atoms, 96 k-points, 768-point k-mesh for the density of states): 28 s on 16 vCPUs (AMD EPYC).", "Together these used 41 vCPU-minutes."]}}